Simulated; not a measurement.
{"material": "amorphous Al₁O₁.₂₉N₀.₁₄ on 3C-SiC", "family": "amorphous insulators on silicon, germanium and other cubic channels", "design": {"channel": "3C-SiC", "host": "Al", "guest": null, "share": 0.2, "nitrogen": 0.1}, "what": "band alignment of amorphous Al₁O₁.₂₉N₀.₁₄ and 3C-SiC(001), as the mean of 10 stacks", "method": "A stack is periodic, with two abrupt interfaces on 3C-SiC(001), and has no native oxide, interlayer or hydrogen. No fixed charge is added. Both of the channel's faces end in Si. The insulator has just enough extra anions to take the electrons of the faces' cut bonds. The insulator was melted and quenched between the faces by the learned potential PET-MAD, with every mass set to 25 u, under restraints that keep the channel whole, its back bonds free of anions, the anions apart and the film unpolarised. Then r²SCAN relaxed it for up to about eight steps at one k-point, with the channel's inner planes held, and lined up the two sides by the potentials at their atoms. The insulator's edges are medians over 6 cells of the glass alone, which PET-MAD quenched and r²SCAN relaxed. They are from PBE0 with 1/ε∞ of exact exchange, in one snapshot of PET-MAD's zero-point and 300 K vibrations. The channel's edges are HSE06's at r²SCAN's lattice, with the valence edge raised as spin–orbit coupling raises r²SCAN's. The code is our DFT code, but for the channel's lattice and spin–orbit shift and the glass's ε∞, which are VASP's. VASP is version 6.6.1, in our patched build r9 for the channel, and our patched build r10 for the permittivity. Stacks and cells of the glass are tested by their structures, with limits of our own, and those that fail are left out of the means. A stack fails if no chain of bonds leads through its insulator, if it holds a molecule of N₂, or if it partly crystallised. A cell of the glass fails for either of the last two reasons, and also counts as partly crystallised if neighbouring cations' bond-order vectors q₆ overlap by over 0.5 on average. One with a bond between two anions is also run in r²SCAN on 2×2×2 k-points, and fails unless it has a gap of at least 0.5 eV there. Any that fail several tests are counted under only one. The method's own check against measurements was made without these tests. PET-MAD gives forces in two ways, as the gradient of its energy and by a quicker direct prediction, which needn't agree with it. The glass alone was quenched with the gradient. The stacks, and the glasses in the method's own check against measurements, were quenched with the direct forces. On average, the middles of the stacks' films are 91% as dense as the glass. The optical permittivity is from r²SCAN in VASP.", "check_against_measurements": {"summary": "This method failed its check, against internal photoemission from one group on 12 channels and photoemission from seven groups on silicon. Between channels, a change in the insulator's conduction edge over the channel's valence edge was 0.68 eV off (root mean square), where 0.5 was allowed and predicting no change gives 0.70. A change of insulator was 0.69 eV off for electrons, against 0.64, and 0.87 for holes, against 0.92. Without silica, both were about twice as far off as predicting no change. Against internal photoemission, the conduction edges of insulators other than silica lay 0.5 eV too low on silicon, on average, and 0.5 eV too high on germanium. Barriers for holes were 0.7 eV too high on average, and Al₂O₃'s and HfO₂'s on silicon 0.9 to 2.3 eV too high. Nine of the alloy channels weren't compared, SiGe among them. The channel's gap, which the barrier for electrons subtracts, is unchecked, as are the density, the permittivity and the bonds.", "properties": {}}, "caveats": ["The potential feels no long-range field, and it sets where the ions near the interface end up, and so the interface's dipole. Melting eight pairs again in r²SCAN moved their mean barriers by up to 0.7 eV, and the standard errors leave that out.", "A stack has a gap if r²SCAN gives it over 0.3 eV at its one k-point. The others are averaged in, and the mean is unsound if they are the majority.", "By our own rule, a cell is partly crystallised if its cations' strongest Bragg peak is over half a perfect crystal's. Glassy ones have 0.15 to 0.4 of it, and some lie between.", "The hybrid's gaps of these glasses can miss those of real films by about 2 eV either way. Silica's is 9.9 eV against a measured 8.9 (Afanas'ev and Stesmans, 2000)."], "percent_of_stacks_with_a_gap": 100.0, "channel_gap_ev": 2.221, "values": {"electron_barrier_ev": 2.432, "hole_barrier_ev": 1.943, "insulator_gap_ev": 6.596, "density_g_cm3": 3.122, "optical_permittivity": 2.936}, "standard_errors_of_sampling": {"electron_barrier_ev": 0.199, "hole_barrier_ev": 0.209, "insulator_gap_ev": 0.047, "density_g_cm3": 0.044, "optical_permittivity": 0.029}, "standard_deviation_between_stacks_ev": 0.625, "with_the_glass_edges_from": {"r2scan": {"electron_barrier_ev": 1.743, "hole_barrier_ev": 0.234}, "hse06": {"electron_barrier_ev": 1.93, "hole_barrier_ev": 1.014}, "dielectric_dependent_pbe0_at_rest": {"electron_barrier_ev": 2.557, "hole_barrier_ev": 2.008}}, "tests_of_the_structures": {"stacks": {"calculated": 10, "passed": 10}, "cells_of_the_glass": {"calculated": 6, "passed": 6}}, "definitions": "The barrier for holes is the channel's valence edge less the insulator's, and that for electrons is the insulator's conduction edge less the channel's. By our own rule, the glass's valence edge passes over one filled level for every 20 anions, which in oxides usually puts it 0.2 to 0.7 eV under the highest, and with nitrogen can put it further. Its conduction edge passes over up to as many empty levels that are spread over fewer than ten atoms.", "run_times": ["r²SCAN and HSE06 on the channel's crystal in our DFT code (8 atoms): 9 s on 16 vCPUs (AMD EPYC).", "melt and quench of the insulator on the channel with PET-MAD, 10 runs (251 atoms): 717 to 2,773 s each on 16 vCPUs (AMD EPYC, Intel Xeon).", "r²SCAN relaxation of the stack in our DFT code, 10 runs (251 atoms): 54 to 214 s each on 16 vCPUs (AMD EPYC, Intel Xeon).", "melt, quench and vibrations of the glass with PET-MAD, on its energy's gradient, 6 runs (124 atoms): 2,167 to 2,810 s each on 4 vCPUs (Intel Xeon).", "r²SCAN relaxation of the glass in our DFT code, 6 runs (124 atoms): 77 to 310 s each on 16 vCPUs (AMD EPYC).", "levels of the glass in our DFT code, once with HSE06 and twice with dielectric-dependent PBE0, 6 runs (124 atoms): 127 to 286 s each on 16 vCPUs (AMD EPYC, Intel Xeon)."]}